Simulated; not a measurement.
{"material": "amorphous SiO₂/largely crystalline HfO₂ with an oxide layer of 50% Rb and 50% Sr, at 10.9×10¹⁴ cations/cm²", "family": "thinner and thicker dipole layers between amorphous silica and largely crystalline hafnia", "design": {"dopant": "Rb", "codopant": "Sr", "share": 50, "cations": 12}, "added_cations_1e14_per_cm2": {"Rb": 5.44, "Sr": 5.44}, "method": "Learned potentials made this structure. NEP89 quenched the two films, and PET-MAD relaxed them, and then, with every mass set to 25 u, melted the middle of the stack at 5000 K, held it at 3200 K for 4.5 ps, cooled it to 1400 K in 9 ps and then to 100 K, and relaxed it. r²SCAN at 500 eV (PAW, Γ point, dipole correction) then relaxed it for up to 12 steps, towards 0.12 eV/Å. Atoms tagged 0 stayed where the potentials put them, and those tagged 2 moved as one body. The undoped stacks' and crystalline oxides' values were calculated beforehand in the DFT code, with the same PAW files. A threshold shift is the vacuum step of a blank, which is the same stack with a layer of HfO₂, less this stack's. The blank's layer has as many cations as this one. What HSE06 adds to the blank is taken from a blank with eight. No cell was tested for whether bonds still join the silica to the hafnia.", "check_against_measurements": "At this dose the method failed its check. With La, Al and Y, mean shifts from the blank were 0.37 V off, where predicting no shift gives 0.29, though the three came out in the measured order. From the stack with no layer, which wasn't the check's zero, they were 0.20 V off. The measured values were interpolated or scaled from other doses, and the other elements and quantities are unchecked at this one. No measured shift was compared for Rb. Measured with Sr alone, in other stacks: the most negative of five caps of unknown dose (Kirsch et al., Applied Physics Letters, 2008), whose shifts were 0.25 to 0.6 V in size (Sivasubramani et al., VLSI Symposium 2007).", "limits": "There is no silicon channel, gate metal or fixed charge, and the layer was put at the interface by hand. The potentials have no explicit long-range electrostatics. PET-MAD's energies favour large dipoles more than r²SCAN's do, so it probably exaggerates differences between layers. The slab's free faces can set its gap. The melt's height is fixed by an assumed volume for each oxide, which the added thickness mostly repeats.", "note": "This is one small glass. Its step scatters from glass to glass by 0.6 to 1.2 V, depending on the layer, so only the mean of many is a prediction. A state's shares are as the DFT code divides it among the atoms, and another division would give other shares.", "zero_of_the_shifts": "The blank only adds HfO₂ to HfO₂, which should shift nothing, yet its vacuum step lies 0.41 ± 0.05 V from that of the stack with no layer, for an unknown cause. So the zero of these shifts is unsure by about that much, and those from the blank were mostly more negative than the measured ones.", "threshold_shift_of_all_cells_V": {"mean": -2.36, "standard_error": 0.113, "cells": 120, "mean_from_the_stack_with_no_layer": -1.944}, "r2SCAN": {"vacuum_step_hafnia_less_silica_eV": 1.631, "slab_gap_eV": 2.776, "highest_filled_state_shares": {"O": 0.94, "Si": 0.01, "Hf": 0.01, "Rb": 0.02, "Sr": 0.02}, "lowest_empty_state_shares": {"O": 0.68, "Si": 0.2, "Hf": 0.0, "Rb": 0.09, "Sr": 0.03}, "threshold_shift_V": -3.577, "largest_force_left_eV_per_angstrom": 0.108, "dopants": {"Rb": {"effective_coordination_number": 4.86, "oxygen_bond_angstrom": 2.904, "share_of_its_oxygens_on_Si": 0.73, "share_of_its_oxygens_on_Hf": 0.27}, "Sr": {"effective_coordination_number": 4.64, "oxygen_bond_angstrom": 2.466, "share_of_its_oxygens_on_Si": 0.58, "share_of_its_oxygens_on_Hf": 0.38}}, "Si_O_Si_bridges": 43, "oxygens_on_one_Si": 11, "O_O_bonds": 0}, "structure_from_the_learned_potentials": {"cell_angstrom": [10.5, 10.5, 31.0], "elements": "O O O O O Si O Si O O O O Si O Si O Si O Si O O O O Si O Si Si Si O Si O O O Si O Si Si O Si Si O O Si O O Si O Si O O O O O O O Si Si O O O O Si O O O O O O Si O O Si O O O O Hf O Hf Hf Hf Hf O O O O O O O Hf O O O O O O Hf O Hf Hf O O O O O O Hf O O O O Hf O Hf O O O Hf O Hf O O O O Hf O O O O O Hf Hf Hf O O Hf Hf O O Hf O Hf Hf Hf Rb Sr Sr Rb O O Sr Rb O O O O Sr Sr O O Rb Rb O Sr Rb", "tags": "111010001010100110011111111010010001111111010010001100111010000001000010112111222221212221211121221211112122112121212222221122122212111112112112111111111111111111111", "positions_angstrom": [[3.315, 2.153, 9.839], [2.294, 7.894, 10.18], [4.414, 5.334, 12.976], [7.817, 4.798, 8.185], [7.416, 0.574, 17.44], [1.522, 1.25, 6.435], [5.402, 3.393, 7.929], [4.64, 0.647, 6.566], [7.016, 9.312, 10.447], [2.52, 8.545, 5.615], [3.892, 4.448, 9.971], [1.077, 5.396, 6.915], [4.136, 0.842, 9.576], [9.558, 6.74, 8.147], [8.636, 4.002, 7.029], [9.346, 1.013, 9.201], [1.275, 0.188, 13.554], [3.071, 0.876, 6.321], [10.462, 2.067, 8.788], [3.161, 7.673, 12.669], [1.3, 9.523, 12.188], [7.463, 6.848, 9.65], [6.26, 9.693, 12.904], [0.342, 5.374, 11.269], [1.558, 3.77, 14.527], [1.847, 8.023, 11.744], [6.509, 0.03, 11.503], [1.106, 8.886, 6.332], [0.657, 6.884, 11.926], [4.436, 5.568, 5.934], [0.708, 10.421, 5.872], [0.816, 2.689, 10.03], [4.964, 9.688, 5.932], [10.241, 6.297, 6.727], [1.336, 2.779, 5.829], [6.956, 8.3, 13.543], [4.602, 6.83, 12.58], [7.876, 8.469, 14.785], [2.378, 3.472, 10.397], [5.884, 0.754, 16.953], [0.104, 10.118, 14.446], [9.429, 5.341, 10.405], [2.011, 4.146, 6.461], [0.614, 1.655, 12.963], [1.316, 8.785, 7.959], [4.153, 4.334, 8.413], [1.578, 4.987, 10.339], [5.995, 3.208, 6.404], [0.04, 7.7, 5.949], [4.352, 5.691, 7.554], [0.071, 4.278, 12.439], [7.692, 7.563, 12.252], [7.597, 3.036, 6.298], [9.241, 5.176, 6.06], [3.042, 10.175, 9.511], [1.202, 3.238, 13.076], [6.868, 7.725, 10.853], [9.753, 3.099, 7.77], [5.345, 7.254, 11.169], [5.626, 4.54, 5.539], [3.855, 8.33, 7.854], [4.02, 8.399, 6.224], [4.667, 7.1, 5.488], [5.421, 1.825, 5.8], [1.115, 1.322, 7.98], [7.568, 1.155, 11.786], [2.792, 3.655, 7.815], [5.012, 0.698, 8.15], [2.661, 8.774, 8.876], [3.067, 4.83, 5.42], [2.468, 3.23, 12.03], [8.626, 5.834, 9.115], [4.092, 4.614, 16.751], [7.304, 2.418, 20.149], [2.199, 1.882, 25.579], [4.021, 7.827, 19.781], [4.064, 9.326, 21.5], [2.24, 7.901, 16.002], [7.449, 8.28, 25.152], [2.197, 5.693, 24.057], [0.448, 8.281, 25.155], [0.449, 3.029, 25.154], [7.449, 6.807, 23.764], [7.183, 10.015, 19.962], [0.448, 9.531, 23.57], [2.297, 8.228, 21.804], [0.449, 1.558, 23.765], [5.7, 7.135, 25.578], [0.449, 4.281, 23.572], [5.6, 6.552, 20.305], [9.196, 9.574, 25.526], [3.686, 5.258, 19.841], [2.204, 5.506, 21.974], [0.721, 5.621, 19.85], [9.197, 1.882, 25.578], [9.849, 3.154, 20.172], [3.949, 8.28, 25.155], [7.447, 1.557, 23.764], [5.876, 1.084, 20.032], [5.698, 5.693, 24.056], [6.158, 4.838, 19.258], [2.035, 3.005, 21.474], [5.735, 8.146, 21.705], [9.482, 8.026, 17.814], [2.198, 7.133, 25.581], [8.861, 5.242, 18.691], [5.697, 0.444, 24.054], [9.198, 7.133, 25.58], [4.495, 2.602, 20.555], [2.649, 2.728, 18.61], [3.946, 4.279, 23.573], [0.595, 9.506, 21.346], [7.448, 9.53, 23.568], [2.292, 6.825, 20.377], [3.946, 9.53, 23.571], [4.886, 9.96, 17.176], [2.196, 9.575, 25.529], [2.198, 0.444, 24.055], [0.449, 6.808, 23.765], [9.198, 0.445, 24.053], [5.698, 1.884, 25.579], [5.698, 4.325, 25.531], [5.548, 0.317, 21.924], [9.108, 5.21, 21.728], [7.448, 3.029, 25.155], [3.948, 1.557, 23.765], [9.556, 8.095, 21.215], [3.948, 6.806, 23.768], [7.446, 4.28, 23.571], [2.195, 4.324, 25.531], [8.028, 4.296, 20.167], [9.198, 5.694, 24.056], [7.698, 8.935, 21.498], [2.289, 0.257, 21.947], [7.51, 7.167, 20.1], [4.423, 3.753, 18.392], [3.803, 4.133, 21.564], [9.198, 4.323, 25.528], [3.92, 0.078, 19.853], [2.472, 1.514, 20.181], [5.699, 9.575, 25.528], [0.393, 4.295, 21.375], [9.6, 7.01, 19.413], [3.948, 3.029, 25.156], [4.245, 2.861, 14.281], [9.751, 0.396, 11.332], [10.286, 8.142, 15.61], [0.619, 4.025, 17.414], [5.159, 0.616, 10.818], [5.471, 5.388, 21.896], [2.682, 9.263, 17.944], [7.903, 9.713, 7.707], [2.727, 0.486, 14.044], [9.27, 0.009, 21.838], [5.521, 7.504, 13.822], [5.338, 1.938, 18.052], [2.966, 5.813, 15.075], [4.321, 9.587, 14.825], [1.039, 8.168, 19.586], [0.91, 0.329, 19.73], [6.276, 3.725, 11.269], [8.324, 1.124, 14.77], [5.729, 1.102, 15.399], [9.067, 0.93, 19.261], [6.838, 8.055, 17.368]]}, "structure_after_r2SCAN": {"cell_angstrom": [10.5, 10.5, 31.0], "elements": "O O O O O Si O Si O O O O Si O Si O Si O Si O O O O Si O Si Si Si O Si O O O Si O Si Si O Si Si O O Si O O Si O Si O O O O O O O Si Si O O O O Si O O O O O O Si O O Si O O O O Hf O Hf Hf Hf Hf O O O O O O O Hf O O O O O O Hf O Hf Hf O O O O O O Hf O O O O Hf O Hf O O O Hf O Hf O O O O Hf O O O O O Hf Hf Hf O O Hf Hf O O Hf O Hf Hf Hf Rb Sr Sr Rb O O Sr Rb O O O O Sr Sr O O Rb Rb O Sr Rb", "tags": "111010001010100110011111111010010001111111010010001100111010000001000010112111222221212221211121221211112122112121212222221122122212111112112112111111111111111111111", "positions_angstrom": [[3.332, 2.154, 9.798], [2.317, 7.853, 10.149], [4.325, 5.172, 13.09], [7.817, 4.798, 8.185], [7.444, -0.174, 17.421], [1.522, 1.25, 6.435], [5.402, 3.393, 7.929], [4.64, 0.647, 6.566], [6.826, 9.196, 10.446], [2.52, 8.545, 5.615], [3.9, 4.431, 9.971], [1.077, 5.396, 6.915], [4.131, 0.828, 9.58], [9.558, 6.74, 8.147], [8.636, 4.002, 7.029], [9.35, 1.018, 9.22], [1.269, 0.033, 13.518], [3.071, 0.876, 6.321], [10.462, 2.067, 8.788], [3.159, 7.569, 12.631], [1.276, 9.413, 12.127], [7.46, 6.826, 9.652], [6.149, 9.555, 12.919], [0.347, 5.296, 11.262], [1.557, 3.496, 14.533], [1.849, 7.929, 11.716], [6.415, -0.094, 11.544], [1.106, 8.886, 6.332], [0.649, 6.808, 11.88], [4.436, 5.568, 5.934], [0.708, 10.421, 5.872], [0.833, 2.686, 10.006], [4.964, 9.688, 5.932], [10.241, 6.297, 6.727], [1.336, 2.779, 5.829], [6.902, 8.196, 13.571], [4.549, 6.653, 12.647], [7.869, 8.331, 14.776], [2.389, 3.443, 10.396], [5.874, 0.012, 17.07], [0.119, 9.943, 14.428], [9.445, 5.291, 10.378], [2.011, 4.146, 6.461], [0.625, 1.508, 12.899], [1.316, 8.785, 7.959], [4.153, 4.334, 8.413], [1.596, 4.948, 10.33], [5.995, 3.208, 6.404], [0.04, 7.7, 5.949], [4.352, 5.691, 7.554], [0.11, 4.184, 12.426], [7.653, 7.505, 12.253], [7.597, 3.036, 6.298], [9.241, 5.176, 6.06], [3.021, 10.18, 9.495], [1.212, 3.084, 13.051], [6.79, 7.61, 10.882], [9.753, 3.099, 7.77], [5.33, 6.986, 11.216], [5.626, 4.54, 5.539], [3.855, 8.33, 7.854], [4.02, 8.399, 6.224], [4.667, 7.1, 5.488], [5.421, 1.825, 5.8], [1.115, 1.322, 7.98], [7.515, 0.996, 11.819], [2.792, 3.655, 7.815], [5.012, 0.698, 8.15], [2.661, 8.774, 8.876], [3.067, 4.83, 5.42], [2.482, 3.139, 12.011], [8.626, 5.834, 9.115], [3.986, 3.865, 16.915], [7.174, 1.517, 20.371], [2.054, 0.933, 25.697], [3.886, 6.92, 19.872], [3.923, 8.406, 21.63], [2.242, 7.522, 15.931], [7.304, 7.331, 25.27], [2.052, 4.745, 24.175], [0.303, 7.332, 25.273], [0.304, 2.081, 25.272], [7.304, 5.858, 23.882], [7.049, 9.152, 20.036], [0.303, 8.583, 23.688], [2.148, 7.307, 21.903], [0.304, 0.61, 23.882], [5.554, 6.186, 25.696], [0.304, 3.332, 23.69], [5.478, 5.662, 20.402], [9.051, 8.625, 25.643], [3.538, 4.344, 19.936], [2.06, 4.597, 22.08], [0.568, 4.727, 19.96], [9.052, 0.933, 25.696], [9.716, 2.271, 20.301], [3.804, 7.331, 25.273], [7.302, 0.608, 23.882], [5.734, 0.21, 20.219], [5.553, 4.744, 24.174], [6.026, 3.925, 19.39], [1.885, 2.114, 21.557], [5.606, 7.233, 21.796], [9.463, 6.987, 17.725], [2.053, 6.184, 25.698], [8.709, 4.314, 18.811], [5.552, -0.505, 24.172], [9.053, 6.184, 25.698], [4.339, 1.708, 20.688], [2.564, 1.784, 18.681], [3.801, 3.331, 23.691], [0.455, 8.59, 21.445], [7.303, 8.582, 23.686], [2.146, 5.918, 20.478], [3.801, 8.581, 23.689], [4.904, 9.188, 17.254], [2.051, 8.626, 25.646], [2.052, -0.504, 24.173], [0.304, 5.859, 23.883], [9.053, -0.504, 24.171], [5.553, 0.935, 25.697], [5.552, 3.376, 25.648], [5.419, -0.621, 22.05], [8.964, 4.31, 21.855], [7.303, 2.08, 25.273], [3.803, 0.609, 23.883], [9.414, 7.202, 21.224], [3.803, 5.857, 23.886], [7.301, 3.332, 23.689], [2.05, 3.376, 25.649], [7.9, 3.387, 20.324], [9.053, 4.745, 24.173], [7.563, 8.049, 21.573], [2.157, -0.665, 22.048], [7.362, 6.325, 20.107], [4.307, 2.889, 18.518], [3.662, 3.246, 21.691], [9.053, 3.374, 25.646], [3.804, -0.817, 19.985], [2.336, 0.62, 20.302], [5.554, 8.626, 25.645], [0.259, 3.406, 21.511], [9.474, 6.096, 19.422], [3.803, 2.08, 25.274], [4.314, 2.432, 14.376], [9.699, 0.296, 11.353], [10.268, 7.882, 15.656], [0.505, 3.168, 17.539], [5.108, 0.588, 10.851], [5.335, 4.482, 21.995], [2.723, 8.402, 18.153], [7.852, 9.783, 7.809], [2.741, 0.288, 13.958], [9.13, -0.922, 21.936], [5.509, 7.331, 13.845], [5.325, 1.105, 18.234], [2.994, 5.319, 15.298], [4.018, 9.143, 14.982], [0.934, 7.269, 19.644], [0.78, -0.564, 19.834], [6.132, 3.587, 11.401], [8.211, 0.78, 14.926], [5.592, 0.521, 15.569], [8.939, 0.091, 19.422], [6.821, 7.294, 17.342]]}, "run_times": ["melt and quench of 2 cells with the learned potential PET-MAD, 64 runs (165 atoms): 2,137 to 5,387 s each on 4 vCPUs (AMD EPYC, Intel Xeon).", "r²SCAN relaxation, 121 runs (165 atoms): 129 to 1,321 s each on 16 vCPUs (AMD EPYC, Intel Xeon).", "HSE06 single point, 4 runs (165 atoms): 450 to 978 s each on 16 vCPUs (AMD EPYC, Intel Xeon)."]}